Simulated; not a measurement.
{"formula": "AlNbO4", "space_group": "C2/m", "property": "point defect", "of": {"defect": "O vacancy", "site": ["O", "4i", 0.3651, 0, 0.8056]}, "method": {"name": "DD-RSH-CAM supercell at one k-point, with the atoms held where r²SCAN left them after a search in PBEsol, and corrected for its size", "program": "VASP 6.6.1, with our DFT code for the band gap and the permittivities, and pydefect 0.10.1 for the correction", "known_error": "Seven anion vacancies' levels were 0.2 eV from measured ones on average."}, "notes": ["VASP then ran DD-RSH-CAM on three of the defect's structures and on the perfect cell, with the atoms held. Those are the states that were stable in r²SCAN or might become so, and the hybrid hasn't tested any other charge. The valence-band top is the perfect cell's highest level, moved by r²SCAN's step from its k-point to the true top, and the gap of 6.2 eV is DD-RSH-CAM's by our DFT code. DD-RSH-CAM's share of exact exchange falls from 100% at short range to 26% at long range, which is the inverse of the crystal's electronic permittivity, and is half way between at 0.3 Å. Where a band edge is made of d levels whose shell isn't full, DD-RSH-CAM's gap can be far too wide: by 1 to 3 eV in the monoxides from MnO to NiO (Liu et al., 2020, J. Phys.: Condens. Matter 32, 015502). In our tests it is 0.7 eV too wide in TiO₂, whose shell is empty, and in LiCoO₂, whose cobalt has no moment, it is 6.5 eV where HSE06 gives 4.2.", "The remaining notes are on the crystal's structure and ground state.", "A crystal with this formula and space group has been made, but this one began from another, predicted structure, and needn't have the same arrangement of atoms.", "In a wide-gap oxide of Ti, V, Nb, Ta, Mo or W, the gap in r²SCAN is typically 0 to 15% below the measured edge of absorption, by our tests."], "caution": "Some of these results are doubtful; see the notes after them.", "structure": {"cell": {"a": 11.828, "b": 3.769, "c": 6.611, "beta": 105.91}, "sites": [["Al", "4i", 0.0994, 0, 0.1814], ["Nb", "4i", 0.1905, 0, 0.7521], ["O", "4i", 0.0624, 0, 0.8778], ["O", "4i", 0.1291, 0, 0.4748], ["O", "4i", 0.2659, 0, 0.1721], ["O", "4i", 0.3651, 0, 0.8056]], "relaxed_in": "r²SCAN", "starting_structure": "a calculated one from the Materials Project"}, "values": {"host_band_gap_eV": 6.23, "stable_charges": [2, 1, 0], "transition_levels": [{"charges": "+2/+1", "above_valence_band_eV": 4.03, "below_conduction_band_eV": 2.2}, {"charges": "+1/0", "above_valence_band_eV": 6.1, "below_conduction_band_eV": 0.13}]}, "ground_state": {"method": "r²SCAN", "program": "our DFT code", "energy_above_hull_meV_per_atom": 51, "magnetic_order": "none"}, "notes_on_the_results": {"notes": ["Charges from +2 to −2 were calculated, in a supercell of 96 atoms whose images lie 10.0 Å apart. There, at one mean-value k-point, away from Γ, VASP relaxed twelve defect structures with PBEsol, and then, with r²SCAN, the best at each charge that the defect held. A relaxation stops, often at its first step in the second functional, once it is predicted to gain under 4 meV more in the first or 8 meV in the second, and that gain is counted. One that runs out of steps may have up to 50 meV left. The size correction (after Kumagai and Oba) uses a static permittivity of 8.0 to 14.4 by axis. Of three sites it is on the one that is lowest at a charge of +2, by 1.38 and 1.45 eV in PBEsol. Its other charges were started only there, and on another site its levels may differ. Of the four sites that O has, only three were calculated.", "As the Fermi level rises through the gap, the defect's charge goes from +2 to +1, then 0. (+2/+1) lies 4.03 eV above the valence-band top and 2.20 eV below the conduction-band bottom. (+1/0) lies 6.10 eV above the valence-band top and 0.13 eV below the conduction-band bottom. No negative state was found to be stable in the gap.", "Counting from the valence-band top, the study from r²SCAN's energies, in HSE06's gap of 4.7 eV, has (+2/+1) at 3.25 eV; (+1/0) at 4.40 eV. That puts (+2/+1) 1.42 eV and (+1/0) 0.27 eV below HSE06's conduction-band bottom.", "At a charge of +2, its 2 nearest Al (at first 1.93 Å away) move about 0.35 Å outwards, and its nearest Nb (at first 2.00 Å away) moves about 0.1 Å outwards. At a charge of +1, with one unpaired electron and 90% of the atoms' spin on one Nb, its 2 nearest Al (at first 1.93 Å away) move about 0.3 Å outwards, and its nearest Nb (at first 2.00 Å away) moves about 0.1 Å outwards. At a charge of 0, its 2 nearest Al (at first 1.93 Å away) move about 0.3 Å outwards, and its nearest Nb (at first 2.00 Å away) moves about 0.05 Å outwards.", "At a charge of 0, DD-RSH-CAM leaves a force of 1.4 eV/Å, net of any in the perfect cell, on an atom, so that state might gain up to some tenths of an eV by relaxing.", "The remaining notes are on the crystal's structure and ground state.", "The crystal lies 51 meV per atom above another structure of this formula, one from the Materials Project in space group C2/m too but with its atoms arranged differently."]}, "run_times": {"this_property": ["Our DFT code, r²SCAN DFPT permittivity and Born charges with their ground state (12 atoms, 72 k-points, further k-points of its own for the field's response): 9 s on 16 vCPUs (AMD EPYC).", "Our DFT code, RPA@r²SCAN dielectric matrix at one q-point with its ground state (12 atoms, 4 k-points, 1,272 empty bands, 150 eV screening cutoff): 21 s on 16 vCPUs (Intel Xeon).", "Our DFT code, DD-RSH-CAM single point (12 atoms, 36 k-points): 22 s on 16 vCPUs (Intel Xeon).", "Our DFT code, DD-RSH-CAM's screened stand-in single point with band energies (12 atoms, 36 k-points, bands at 4 k-points): 47 s on 16 vCPUs (Intel Xeon).", "Our DFT code, r²SCAN single point (12 atoms, 72 k-points): 9 s on 4 vCPUs (AMD EPYC).", "Our DFT code, HSE06 single point with band energies (12 atoms, 36 k-points, bands at 4 k-points): 29 s on 16 vCPUs (AMD EPYC).", "Our DFT code, r²SCAN single point with band energies (12 atoms, 128 k-points, bands at 4 k-points): 12 s on 4 vCPUs (AMD EPYC).", "Our DFT code, r²SCAN DFPT Γ-point phonons, permittivity and Born charges with their ground state (12 atoms, 72 k-points, further k-points of its own for the field's response): 18 s on 16 vCPUs (AMD EPYC).", "pydefect, finite-size charge corrections, 13 runs: 2 to 3 s each on 4 vCPUs, summing to 30 s.", "Its runs, timed or not, include those on the perfect crystal, and the semilocal search for the defect's structures."]}}